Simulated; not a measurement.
{"formula": "WNi3Pd2", "space_group": "Cmmm", "property": "orbital make-up of the electronic states", "method": {"name": "r²SCAN, with Löwdin's projections of the states", "program": "our DFT code", "known_error": "In our tests on 61 crystals, our DFT code and VASP agreed within 0.05 eV on a centre and 1 point on a share nine times in ten, but another choice of orbitals often changes a share by 10 to 60% of itself, and typically moves a centre by 0.1 eV, or by 0.3 for an early metal's d and 0.7 for a metal's p."}, "notes": ["Our DFT code projects the states on free atoms' orbitals, made orthogonal by Löwdin's method, and our own script averages over energy, so counts and shares are approximate.", "A shell's centre is the mean energy of the middle 80% of its filled states, over all its element's atoms, and its marks are the means around their 10% and 90% points. Its count includes its share of the bonds, so a formally empty shell has one too.", "Energies are from the Fermi level, and states are counted down to −12 eV, or −17 for W 5d. A shell may have gaps between its marks, so its centre is a mean and needn't be a level. Weight in a distant band can pull a mark far out, and the centre too.", "Densities of states are of both spins, and are converged to about 5%, except beside narrow peaks and in dips. Those at the Fermi level are averaged over about 0.1 eV, so beside a steep edge they take in its tail.", "The rest of the states lies in shells that aren't named, such as most elements' outer s, or in no orbital, as between the atoms. Most metals' empty p shells aren't projected on, so their neighbours' counts and shares take in part of that weight.", "These states are calculated without spin–orbit coupling, which would split W 5d."], "structure": {"cell": {"a": 3.791, "b": 11.234, "c": 3.6}, "sites": [["W", "2a", 0, 0, 0], ["Ni", "2c", 0.5, 0, 0.5], ["Ni", "4j", 0, 0.1586, 0.5], ["Pd", "4i", 0, 0.3382, 0]], "relaxed_in": "r²SCAN", "starting_structure": "a calculated one from the Alexandria database"}, "values": {"filled_shells": {"W 5d": {"electrons_per_atom": 4.9, "centre_eV": -3.74, "lower_mark_eV": -5.8, "upper_mark_eV": -1.0}, "Ni 3d": {"electrons_per_atom": 8.8, "centre_eV": -1.99, "lower_mark_eV": -4.1, "upper_mark_eV": -0.7}, "Pd 4d": {"electrons_per_atom": 9.2, "centre_eV": -3.72, "lower_mark_eV": -5.6, "upper_mark_eV": -1.2}}, "states_at_the_fermi_level_per_eV_per_atom": 0.55, "mean_states_per_eV_per_atom_in_ranges_from_the_fermi_level": {"−1.5 to 0 eV": 1.48, "−0.3 to 0 eV": 0.73, "0 to 0.3 eV": 0.64, "0 to 1.5 eV": 0.79}, "shares_at_the_fermi_level_percent": {"Ni 3d": 35, "W 5d": 25, "Pd 4d": 23, "the rest": 17}, "states_at_the_fermi_level_per_eV_per_atom_of_its_element": {"W 5d": 0.83, "Ni 3d": 0.38, "Pd 4d": 0.38}}, "ground_state": {"method": "r²SCAN", "program": "our DFT code", "energy_above_hull_meV_per_atom": 87, "magnetic_order": "none"}, "notes_on_the_results": {"notes": ["Within 1.5 eV of the Fermi level the density of states, per eV and atom and averaged over about 0.1 eV, is highest (2.70) at −1.30 eV. It stays above half of that from −2.98 to −0.98 eV, which reaches beyond those 1.5 eV. Within 1.5 eV of the Fermi level it is lowest (0.53) at +0.05 eV."]}, "run_times": {"this_property": ["Our DFT code, r²SCAN single point with density of states (6 atoms, 10×10×10 k-mesh, 18×18×18 k-mesh for the density of states): 26 s on 16 vCPUs (AMD EPYC)."]}}